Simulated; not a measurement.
{"title": "A matched pair for the selective deposition of Ru: RuCpEt(CO)₂, with no inhibitor, on TiSi₂(001) and on SiO₂", "precursor": "RuCpEt(CO)₂ [dicarbonyl(cyclopentadienyl)(ethyl)ruthenium]", "co-reactant": "H₂ [hydrogen]", "series": ["Selective deposition: RuCpEt(CO)₂ [dicarbonyl(cyclopentadienyl)(ethyl)ruthenium], with no inhibitor, on two surfaces. The first is each member in turn, and the second is amorphous SiO₂ with 4.1 OH per nm²", "Selective deposition: each precursor, with no inhibitor, on two surfaces. The first is bare C54-TiSi₂(001), and the second is amorphous SiO₂ with 4.1 OH per nm²"], "method": "Plane-wave PAW DFT, on periodic slabs. Learned potentials quenched any glass and proposed the poses and paths, and r²SCAN+rVV10 refined the lowest, so it gives the structures, bond lengths and charges. The other functionals' energies are single points on those structures, with hybrids only where the slab has a gap. A lower pose or path may exist, and only a few sorts of first reaction were searched.", "known_errors": "Such calculations failed our test of whether they predict a measured selectivity. A kinetic rule, which we fixed beforehand, turned their energies into a call of growth on one surface, on the other, or with no selectivity. It was right for 22 of 50 published cases (44%), where always saying “no selectivity” is right for 25. Of the 25 selective cases it got 6 and had 3 backwards, and it called 9 of the other 25 selective. Where all the functionals agreed it was right for 19 of 38. On 24 further cases it got 11, as does that same guess. This tests the slabs, the energies and that rule together, and says nothing of any one energy's accuracy. The simpler comparisons of rates that are given here weren't tested themselves, and neither they nor the methods' agreement should be read as a forecast of whether or where a film grows. Each surface is one small, ideal patch, which is taken to stay as it is. A rate is that of the most reactive site that was found, however scarce, so a face with few such sites can seem as reactive as one with many. Steps, grain boundaries, dirt, later reactions, the precursor's decomposition in the gas and the growth of nuclei are left out, so a ratio of first steps' rates isn't a film's selectivity. This method's transition states missed our check against measurements: r²SCAN+rVV10 put 18 of 19, mostly of small molecules on silicon and metals, lower against the gas than experiments do, and was off by 0.38 eV on average (76% of their mean size, or 3.7 decades in a rate at 250 °C), and rev-vdW-DF2 by 0.30 eV (59%). A second check judged r²SCAN+rVV10's mean errors by pass marks that we fixed beforehand. Its measurements are mostly of small molecules, and its desorptions mostly of weakly bound ones, near 200 K. The 55 free-energy barriers to desorption from metals were 22% off, mostly too high, which passes, but is no better than guessing one value for all (rev-vdW-DF2 was 30% off, mostly too low, and misses). Without Au and Ag r²SCAN+rVV10's error is 32%, which would miss. The 31 on bare oxides and graphite were 18% off, which passes (rev-vdW-DF2 was 29% off, and misses). The 20 prefactors of desorption were 1.5 decades off, mostly too high, which only just passes, but is no better than guessing one value for all. The 16 free-energy barriers to a first reaction on metals were 26% off, mostly too low, which misses (rev-vdW-DF2 was 26% off, mostly too low, and misses). The 14 free-energy barriers to a layer's decomposition on metals were 51% off, mostly too high, which misses, and is no better than guessing one value for all (rev-vdW-DF2 was 50% off, and misses). The worst was four times too high, in a perfect layer that left its fragments no free site, and 3 more layers gave no value. The 10 chances that a precursor reacts at a collision were 4.2 decades off, too high in 8, which misses, and is no better than guessing one value for all (rev-vdW-DF2 was 4.0 decades off, too high in 8, and misses). About half of those references are our estimates from the dose that saturates a face, whereas the calculation is for its best site. The 12 chances that H₂ or CH₄ reacts at a collision with a metal were 1.6 decades off, too high in 12, which passes (rev-vdW-DF2 was 1.0 decades off, too high in 10, and passes). The 43 full layers' densities were 27% off, which misses. On metals the outcome was right for 42 of 43 molecules that react on heating, and 18 of 27 that leave whole, which misses. Another 5 of its slowest cases hadn't ended. No rate was checked for a precursor of Mo, Ru or Hf, on a native oxide, or for any precursor on a layer. The TiSi₂(001) slab isn't in its lowest form. The values here count from the slab as it was prepared, unless they say otherwise. We didn't test whether a state has taken a lower form. The SiO₂ slab isn't in its lowest form. The values here count from the slab as it was prepared, unless they say otherwise.", "definitions": "Energies are electronic ones, in eV, with no zero-point term. A binding energy, a top and a reaction energy count from the surface and the molecule apart, and are negative where they lie lower. A reaction's top is its highest saddle, or what stands in for one, and its products may lie higher still. Its barrier is that top above the whole molecule's bound state, as it's given. No barrier was searched between that state and the gas or a path's start, so the desorption barrier is taken as the binding's size. A reaction's values are those of the site where its path was followed, and its product may lie lower at another. A table of the fastest reaction's rates takes each method's own fastest at each temperature. A star marks what is bound to the surface, and ·H a molecule or ligand that has taken up a hydrogen.", "rates": {"about": "Rates are by transition-state theory, from each named method's energies on r²SCAN+rVV10's structures, with a value for each temperature. The spread is the range of the methods' logarithms. rev-vdW-DF2 and optB88-vdW are close kin, so their agreement shows little. Gases are ideal, with their translation, rigid rotation, symmetry number and spin. Calculated vibrations are r²SCAN+rVV10's harmonic ones, of the whole molecule and of the surface's light atoms that it engages. A small imaginary one counts as real, and any under 50 cm⁻¹ is raised to that. Estimated vibrations come from a rule of ours, which turns a gas's rigid motions into soft vibrations and is fitted to calculated ones, so their prefactors are only typical ones. On 919 calculated states, most of them outside that fit, it misses the free energy's thermal part by 12% on average (about 13-fold in a rate at 280 °C), and by far more with bulky ligands, so it's shifted to match a like calculated state where there is one. Where H₂ meets a precursor's fragment, the estimate for a top or an added product is instead the median of the like calculated ones, which misses those by 7% on average. Every site is taken to cover 0.2 nm², to match the calculated one, to ignore its neighbours and to trap each molecule that strikes it while it's empty. Desorption follows from that by detailed balance. “At once” marks a constant over kT/h, about 10¹³ s⁻¹, where this theory fails and no spread is given. A reaction's rate is how fast an unreacted site is converted for good, if that were its only reaction. A product can fall back until its by-product leaves, or until a further step uses it up, which is assumed to take a second. Only the time that a site spends unreacted is counted, so a rate can exceed that step's. An H atom that splits off an arriving molecule on a metal is assumed not to return. The rate includes the wait for a molecule, so it can't exceed the collisions, and methods that all reach that limit may still differ on the barrier. Tunnelling, other conformers and a weakly bound molecule's free gliding are left out, so the spread isn't the whole error. These are single steps on an ideal face, and not rates of growth.", "celsius": [150, 250, 350], "pressures_Pa": {"precursor": 10, "co-reactant": 100}}, "surfaces": {"TiSi₂(001)": {"is": "bare C54-TiSi₂(001)", "note": "This four-layer slab takes a slight (2×1) distortion, which is calculated and not a measured one.", "work_function_eV": {"r²SCAN+rVV10": 3.84}}, "SiO₂": {"is": "amorphous SiO₂ with 4.1 OH per nm²", "note": "This is one patch of 1.5 nm² of one glass, whose sites differ from each other and from other patches'. It has strained small rings, and hollows about 5 Å deep.", "slab's_band_edges_from_the_vacuum_eV": {"r²SCAN+rVV10": {"highest_filled": -8.15, "lowest_empty": -1.93}, "HSE06-D3(BJ)": {"highest_filled": -9.09, "lowest_empty": -1.75}}}}, "precursor_on_the_clean_surfaces": {"TiSi₂(001)": {"cell": "1.57 nm², 96 atoms before the gas, 3×3 k-points and 540 eV", "doubts": ["Some of these results are doubtful; see the notes after them."], "whole_molecule": {"held_by": "4 bonds between its C and the face's Si, 2 bonds between its O and the face's Si, 3 bonds between its C and the face's Ti, 2 bonds between its O and the face's Ti and 2 bonds between its Ru and the face's Si", "shortest_distances_Å": {"its C to the face's Si": 1.86, "its O to the face's Si": 1.79, "its C to the face's Ti": 2.16}, "its_most_stretched_bond": "C–O, by 28%", "bader_charge_of_the_bound_molecule_e": -4.56, "binding_energy_eV": {"r²SCAN+rVV10": -2.82, "rev-vdW-DF2": -2.55, "optB88-vdW": -2.45, "spread": "0.37 eV (13%)"}, "vibrations": "calculated", "desorption": {"log10_prefactor_per_second_at_250_C": 22.4, "log10_rate_constant_per_second": {"r²SCAN+rVV10": [-11.6, -5.0, -0.7], "rev-vdW-DF2": [-8.3, -2.4, 1.6], "optB88-vdW": [-7.1, -1.4, 2.4], "spread": [4.5, 3.6, 3.1]}}}, "fastest_reaction_by_r²SCAN+rVV10_at_250_C": {"equation": "RuCpEt(CO)₂ → C₉H₉O₂Ru* + H*, by C–H scission", "doubts": ["Some of these results are doubtful; see the notes after them."], "sort": "scission of one of its C–H bonds", "lengths_at_its_top_Å": {"C–H, parting": 1.81}, "bader_charge_of_the_gas's_atoms_at_its_end_e": -3.36, "barrier_eV": {"r²SCAN+rVV10": 0.85, "rev-vdW-DF2": 0.71, "optB88-vdW": 0.75, "spread": "0.14 eV (16%)"}, "top_eV": {"r²SCAN+rVV10": -1.97, "rev-vdW-DF2": -1.84, "optB88-vdW": -1.7, "spread": "0.27 eV (14%)"}, "reaction_energy_eV": {"r²SCAN+rVV10": -2.53, "rev-vdW-DF2": -2.36, "optB88-vdW": -2.31, "spread": "0.22 eV (9%)"}, "vibrations": "calculated", "log10_prefactor_per_second_at_250_C": 12.9, "notes_on_the_results": {"doubts": ["By r²SCAN+rVV10 at 250 °C its H could return within a second, so its rate holds only if that H is carried off.", "Its reaction energy is that of a lower form of the product, to which no way was calculated."]}}, "log10_rate_of_the_fastest_reaction_per_site_per_second": {"r²SCAN+rVV10": [3.8, 4.2, 4.1], "rev-vdW-DF2": [4.2, 4.2, 4.1], "optB88-vdW": [4.2, 4.2, 4.1], "spread": [0.4, 0.0, 0.0]}, "other_reactions": [{"equation": "RuCpEt(CO)₂ → Ru(C₅H₅)Et(CO)* + CO*", "doubts": ["Some of these results are doubtful; see the notes after them."], "r²SCAN+rVV10": {"top_eV": -2.67, "reaction_energy_eV": -2.83}, "notes_on_the_results": {"doubts": ["At 250 °C its product mostly falls back.", "One of its bonds parts where no saddle was located, so its saddle is that of another stage.", "Bonds other than its own changed too, and the energies include that."]}}, {"equation": "RuCpEt(CO)₂ → Ru(C₅H₅)(CO)₂* + Et*", "doubts": ["Some of these results are doubtful; see the notes after them."], "r²SCAN+rVV10": {"top_eV": -1.45, "reaction_energy_eV": -3.36}, "notes_on_the_results": {"doubts": ["Its reaction energy is that of a lower form of the product, to which no way was calculated."]}}], "notes_on_the_results": {"doubts": ["The face has rearranged under the bound molecule, in that 1 of its Si–Si bonds parted. The binding includes that, and no barrier to it was searched for.", "The bound molecule has a bond far longer than in the gas (C–O, by 28%), so it's only loosely called whole."]}}, "SiO₂": {"cell": "1.45 nm², 101 atoms before the gas, 1×1 k-points and 540 eV", "doubts": ["Some of these results are doubtful; see the notes after them."], "whole_molecule": {"held_by": "2 hydrogen bonds between its O and the face's H", "shortest_distances_Å": {"its O to the face's H": 1.78}, "bader_charge_of_the_bound_molecule_e": 0.03, "binding_energy_eV": {"r²SCAN+rVV10": -1.08, "rev-vdW-DF2": -0.96, "optB88-vdW": -1.32, "HSE06-D3(BJ)": -1.16, "ωB97M-V": -1.03, "spread": "0.36 eV (33%)"}, "vibrations": "calculated", "desorption": {"log10_prefactor_per_second_at_250_C": 19.2, "log10_rate_constant_per_second": {"r²SCAN+rVV10": [7.8, 10.0, 11.4], "rev-vdW-DF2": [9.1, 11.1, 12.4], "optB88-vdW": [4.9, 7.6, 9.5], "HSE06-D3(BJ)": [6.8, 9.2, 10.8], "ωB97M-V": [8.3, 10.4, 11.8], "spread": [4.2, 3.5, 2.9]}}}, "fastest_reaction_by_r²SCAN+rVV10_at_250_C": {"equation": "O–H* + RuCpEt(CO)₂ → O–Ru(C₅H₅)(CO)₂* + C₂H₆", "doubts": ["Its top is the highest structure on the lowest way through all that DFT's search calculated, and may be no true saddle.", "Some of these results are doubtful; see the notes after them."], "sort": "exchange of its Et with the face's O–H", "lengths_at_its_top_Å": {"O–H, parting": 1.42, "Ru–C, parting": 2.34, "H–C, forming": 1.39, "Ru–O, forming": 3.1}, "barrier_eV": {"r²SCAN+rVV10": 1.19, "rev-vdW-DF2": 1.11, "optB88-vdW": 1.16, "HSE06-D3(BJ)": 1.22, "ωB97M-V": 1.09, "spread": "0.13 eV (11%)"}, "top_eV": {"r²SCAN+rVV10": 0.11, "rev-vdW-DF2": 0.14, "optB88-vdW": -0.16, "HSE06-D3(BJ)": 0.06, "ωB97M-V": 0.06, "spread": "0.30 eV (273%)"}, "reaction_energy_with_the_by_product_in_the_gas_eV": {"r²SCAN+rVV10": -1.17, "rev-vdW-DF2": -1.12, "optB88-vdW": -1.42, "HSE06-D3(BJ)": -1.27, "ωB97M-V": -1.4, "spread": "0.30 eV (26%)"}, "desorption_barrier_of_the_by_product_eV": {"r²SCAN+rVV10": 0.19, "rev-vdW-DF2": 0.16, "optB88-vdW": 0.24, "HSE06-D3(BJ)": 0.19, "ωB97M-V": 0.19, "spread": "0.08 eV (42%)"}, "vibrations": "calculated", "log10_prefactor_per_second_at_250_C": 14.1, "notes_on_the_results": {"doubts": ["An approximate top stands in for its transition state, so its rate is rough."]}}, "log10_rate_of_the_fastest_reaction_per_site_per_second": {"r²SCAN+rVV10": [-2.1, -2.0, -1.8], "rev-vdW-DF2": [-2.5, -2.2, -2.0], "optB88-vdW": [1.0, 0.6, 0.4], "HSE06-D3(BJ)": [-1.5, -1.5, -1.4], "ωB97M-V": [-1.5, -1.4, -1.4], "spread": [3.5, 2.8, 2.4]}, "other_reactions": [{"equation": "O–H* + RuCpEt(CO)₂ → O–RuEt(CO)₂* + CpH", "doubts": ["Some of these results are doubtful; see the notes after them."], "r²SCAN+rVV10": {"top_eV": 0.49, "reaction_energy_with_the_by_product_in_the_gas_eV": 1.08, "the_same_with_the_product_settled_to_a_lower_form_which_the_rates_do_not_use_eV": 0.85}, "notes_on_the_results": {"doubts": ["Its rate has the by-product leave before the product takes its settled form, which has more bonds to the face. If the two go together, the reaction may last more readily than its rate says, by up to 2.1 decades in r²SCAN+rVV10 at 250 °C."]}}, {"equation": "RuCpEt(CO)₂ → Ru(C₅H₅)Et(CO)* + CO", "r²SCAN+rVV10": {"top_eV": 1.34, "reaction_energy_with_the_by_product_in_the_gas_eV": 1.46, "the_same_with_the_product_settled_to_a_lower_form_which_the_rates_do_not_use_eV": 1.31}}], "notes_on_the_results": {"doubts": ["D3's coefficients for Ru switch near these structures, by a step of about 0.08 eV for each such atom, so HSE06-D3(BJ)'s values are less sure."]}}}, "co_reactant_on_the_clean_surface": {"TiSi₂(001)": {"cell": "1.57 nm², 96 atoms before the gas, 3×3 k-points and 510 eV", "whole_molecule": {"held_by": "no bond or hydrogen bond, going by distances", "shortest_distances_Å": {"its H to the face's Ti": 2.03}, "its_most_stretched_bond": "H–H, by 6%", "bader_charge_of_the_bound_molecule_e": -0.09, "binding_energy_eV": {"r²SCAN+rVV10": -0.43, "rev-vdW-DF2": -0.39, "optB88-vdW": -0.37, "spread": "0.06 eV (14%)"}, "vibrations": "calculated", "desorption": {"log10_prefactor_per_second_at_250_C": 14.7, "log10_rate_constant_per_second": {"r²SCAN+rVV10": [10.8, 11.5, 12.0], "rev-vdW-DF2": [11.2, 11.9, 12.3], "optB88-vdW": [11.5, 12.1, 12.5], "spread": [0.7, 0.6, 0.5]}}}, "fastest_reaction_by_r²SCAN+rVV10_at_250_C": {"equation": "H₂ → H* + H*", "doubts": ["Some of these results are doubtful; see the notes after them."], "sort": "scission of its H–H bond", "lengths_at_its_top_Å": {"H–H, parting": 1.29}, "bader_charge_of_the_gas's_atoms_at_its_end_e": -1.39, "barrier_eV": {"r²SCAN+rVV10": 0.38, "rev-vdW-DF2": 0.41, "optB88-vdW": 0.44, "spread": "0.06 eV (16%)"}, "top_eV": {"r²SCAN+rVV10": -0.05, "rev-vdW-DF2": 0.02, "optB88-vdW": 0.07, "spread": "0.12 eV"}, "reaction_energy_eV": {"r²SCAN+rVV10": -0.54, "rev-vdW-DF2": -0.45, "optB88-vdW": -0.41, "spread": "0.13 eV (24%)"}, "vibrations": "calculated", "log10_prefactor_per_second_at_250_C": 12.5, "notes_on_the_results": {"doubts": ["By r²SCAN+rVV10 at 250 °C its H could return within a second, so its rate holds only if that H is carried off."]}}, "log10_rate_of_the_fastest_reaction_per_site_per_second": {"r²SCAN+rVV10": [4.7, 4.5, 4.4], "rev-vdW-DF2": [3.8, 3.8, 3.8], "optB88-vdW": [3.2, 3.3, 3.4], "spread": [1.5, 1.2, 1.0]}}}, "co_reactant_on_what_the_precursor_leaves_at_250_C": {"SiO₂": {"the_fragment": "It's the product of O–H* + RuCpEt(CO)₂ → O–Ru(C₅H₅)(CO)₂* + C₂H₆. The fragment is taken as given. By r²SCAN+rVV10 at 250 °C and 10 Pa it forms at 10^-2.0 s⁻¹ for each site. That first reaction has doubts of its own. An atom that is called the face's may be the fragment's.", "cell": "1.45 nm², 115 atoms before the gas, 1×1 k-points and 540 eV", "whole_molecule": {"held_by": "no bond or hydrogen bond, going by distances", "shortest_distances_Å": {"its H to the face's H": 2.19}, "bader_charge_of_the_bound_molecule_e": 0.01, "binding_energy_eV": {"r²SCAN+rVV10": -0.1, "rev-vdW-DF2": -0.09, "optB88-vdW": -0.11, "HSE06-D3(BJ)": -0.11, "ωB97M-V": -0.1, "spread": "0.02 eV (20%)"}, "vibrations": "calculated", "desorption": {"log10_rate_constant_per_second": {"r²SCAN+rVV10": ["at once", "at once", "at once"], "rev-vdW-DF2": ["at once", "at once", "at once"], "optB88-vdW": ["at once", "at once", 13.1], "HSE06-D3(BJ)": ["at once", "at once", 13.1], "ωB97M-V": ["at once", "at once", "at once"]}}}, "fastest_reaction_by_r²SCAN+rVV10_at_250_C": {"equation": "Ru(C₅H₅)(CO)₂* + H₂ → RuH(C₅H₅)(CO)₂* + H*, with that H on an atom that held the fragment, and then RuC₇H₆O₂ leaves to the gas", "doubts": ["Some of these results are doubtful; see the notes after them."], "sort": "scission of its H–H bond across the fragment's bond to the face", "lengths_at_its_top_Å": {"H–H, parting": 0.76, "H–O, forming": 2.11, "Ru–H, forming": 2.37}, "barrier_eV": {"r²SCAN+rVV10": 1.15, "rev-vdW-DF2": 1.13, "optB88-vdW": 1.13, "HSE06-D3(BJ)": 1.19, "ωB97M-V": 1.19, "spread": "0.06 eV (5%)"}, "top_eV": {"r²SCAN+rVV10": 1.06, "rev-vdW-DF2": 1.04, "optB88-vdW": 1.02, "HSE06-D3(BJ)": 1.08, "ωB97M-V": 1.09, "spread": "0.07 eV (7%)"}, "reaction_energy_with_the_by_product_in_the_gas_eV": {"r²SCAN+rVV10": 0.25, "rev-vdW-DF2": 0.29, "optB88-vdW": 0.64, "HSE06-D3(BJ)": 0.24, "ωB97M-V": 0.35, "spread": "0.40 eV (160%)"}, "desorption_barrier_of_the_by_product_eV": {"r²SCAN+rVV10": 0.9, "rev-vdW-DF2": 0.83, "optB88-vdW": 1.1, "HSE06-D3(BJ)": 1.02, "ωB97M-V": 0.96, "spread": "0.27 eV (30%)"}, "vibrations": "calculated", "log10_prefactor_per_second_at_250_C": 12.0, "notes_on_the_results": {"doubts": ["Its by-product was taken away and the rest relaxed. A short scan of any bond that held it met nothing harder than the reaction itself, but no saddle was searched for, so the rate is an upper limit."]}}, "log10_rate_of_the_fastest_reaction_per_site_per_second": {"r²SCAN+rVV10": [-8.7, -6.1, -4.4], "rev-vdW-DF2": [-8.5, -6.0, -4.2], "optB88-vdW": [-8.3, -5.8, -4.1], "HSE06-D3(BJ)": [-8.9, -6.3, -4.5], "ωB97M-V": [-9.0, -6.4, -4.6], "spread": [0.7, 0.6, 0.5]}, "other_reactions": [{"equation": "Ru(C₅H₅)(CO)₂* + H₂ → RuH(CO)₂* + CpH", "r²SCAN+rVV10": {"top_eV": 1.81, "reaction_energy_with_the_by_product_in_the_gas_eV": 1.3}, "notes_on_the_results": {"doubts": ["At its path's end the fragment's metal has lost its last bond to the face, which the equation doesn't show."]}}]}}, "comparison": {"about": "These are calculated steps on ideal slabs, and no forecast of whether or where a film grows, even where the methods agree. A rule that we built on such steps called 22 of 50 published cases of selective deposition rightly (44%), where always saying “no selectivity” gets 25. What follows comes from the same states as the rates above. The precursor's uptake is how often an empty site gains it for at least a second. Where the bound molecule stays that long, every collision is assumed to count, less any that a calculated saddle before that state turns back. Otherwise it's the collisions times the chance of its likeliest reaction that leaves its central atom there. It has a range where a product can fall back or carry that atom off, or where the whole molecule, if it ignored its neighbours, would fill most sites but leaves within a second, as the further step that uses that state up takes a second or no time. Where r²SCAN+rVV10 has a by-product leave within that second, its calculated exit is the further step, and gives no range.", "log10_of_the_precursor's_uptake_on_TiSi₂(001)_over_that_on_SiO₂": {"r²SCAN+rVV10": [6.3, 6.1, 5.9], "rev-vdW-DF2": [6.7, 6.4, 6.2], "optB88-vdW": [3.1, 3.5, 3.8], "spread": [3.6, 2.9, 2.4]}, "at_250_C": "By r²SCAN+rVV10, on TiSi₂(001) the precursor binds by 2.8 eV and stays, and is assumed to be taken up at every collision, which is an upper limit, as any barrier on its way in is left out. On TiSi₂(001) its bound state already has a bond far longer than in the gas, and so is partly reacted. On TiSi₂(001) the face has to rearrange to reach its bound state. On SiO₂ the precursor is taken up by reacting (O–H* + RuCpEt(CO)₂ → O–Ru(C₅H₅)(CO)₂* + C₂H₆), at very roughly 10^-2 s⁻¹. On SiO₂ the top is approximate, so the rate is rough. Its calculated uptake is at least tenfold faster on TiSi₂(001) by all 3 methods. It's over 1 s⁻¹ on both by optB88-vdW."}, "run_times": {"about": "Measured hours of all the calculations that this pair draws on, most of which other records share. A card is a GPU.", "programs": ["dft", "dft", "PET-MAD-S 1.6.0", "dft-python", "simple-dftd3 1.7"], "r²SCAN+rVV10": {"core_hours": 1378.87, "card_hours": 0.09}, "rev-vdW-DF2": {"core_hours": 149.9}, "optB88-vdW": {"core_hours": 125.0}, "HSE06-D3(BJ)": {"core_hours": 2.03, "card_hours": 0.11}, "ωB97M-V": {"core_hours": 4.29, "card_hours": 0.27}, "searches, and other runs": {"core_hours": 265.64, "card_hours": 0.25}}}